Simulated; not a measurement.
{"formula": "Mn(NH3)2Cl2", "space_group": "C2/m", "property": "orbital make-up of the electronic states", "method": {"name": "r²SCAN+U+rVV10 (U = 1.7 eV on Mn), with Löwdin's projections of the states", "program": "our DFT code", "known_error": "In our tests on eleven compounds of Cr to Ni, VASP's U, which acts on other orbitals than our DFT code's, gave the d states 1 to 9 points more of the valence edge, in one made the lowest empty state another band's, and moved the d states' centre up by up to 0.4 eV and the anion's p down by up to 0.6 in the five where those were compared, while another choice of orbitals often changes a share by 10 to 60% of itself."}, "notes": ["Our DFT code projects the states on free atoms' orbitals, made orthogonal by Löwdin's method, and our own script averages over energy, so counts and shares are approximate.", "A shell's centre is the mean energy of the middle 80% of its filled states, over all its element's atoms, and its marks are the means around their 10% and 90% points. Its count includes its share of the bonds, so a formally empty shell has one too.", "What a shell has below the lowest energy that is counted, as in the 2s bands of N, O and F, is left out, so its count can be short.", "Energies are from the valence-band top, and states are counted down to −12 eV. A shell may have gaps between its marks, so its centre is a mean and needn't be a level. Weight in a distant band can pull a mark far out, and the centre too.", "The U lowers the filled states of the shell that it acts on and raises the empty ones, so these figures depend on its size.", "The shares of the highest filled and the lowest empty state are means over any states that are degenerate with them. Those within 0.3 eV can differ, since a flatter band nearby can outweigh that state.", "The remaining notes are on the crystal's structure and ground state.", "In our tests on oxides of divalent Mn or Ni, the gap in r²SCAN with a U was mostly too narrow, by up to 1.8 eV.", "r²SCAN+U+rVV10 can choose the wrong magnetic order, or give one to a crystal that really has none."], "caution": "Some of these results are doubtful; see the notes after them.", "values": {"filled_shells": {"Mn 3d": {"electrons_per_atom": 5.2, "centre_eV": -2.88, "lower_mark_eV": -4.4, "upper_mark_eV": -0.7}, "N 2p": {"electrons_per_atom": 4.4, "centre_eV": -5.98, "lower_mark_eV": -7.5, "upper_mark_eV": -2.7}, "H 1s": {"electrons_per_atom": 0.4, "centre_eV": -7.28, "lower_mark_eV": -7.6, "upper_mark_eV": -6.0}, "Cl 3p": {"electrons_per_atom": 5.7, "centre_eV": -2.7, "lower_mark_eV": -4.2, "upper_mark_eV": -1.5}}, "shares_within_0.3_eV_of_the_valence_band_top_percent": {"Mn 3d": 44, "N 2p": 26, "Cl 3p": 23, "H 1s": 1, "the rest": 7}, "shares_within_0.3_eV_of_the_conduction_band_bottom_percent": {"H 1s": 28, "Mn 3d": 15, "Cl 3p": 1, "N 2p": 1, "the rest": 55}, "shares_of_the_highest_filled_state_percent": {"Mn 3d": 42, "N 2p": 27, "Cl 3p": 24, "H 1s": 1, "the rest": 6}, "shares_of_the_lowest_empty_state_percent": {"H 1s": 33, "Mn 3d": 3, "N 2p": 1, "the rest": 63}}, "structure": {"cell": {"a": 8.111, "b": 8.037, "c": 3.802, "beta": 90.69}, "sites": [["Mn", "2a", 0, 0, 0], ["N", "4i", 0.2697, 0, 0.0086], ["H", "4i", 0.3206, 0, 0.7656], ["H", "8j", 0.1822, 0.3986, 0.8651], ["Cl", "4h", 0, 0.2213, 0.5]], "relaxed_in": "r²SCAN+U+rVV10 (U = 1.7 eV on Mn)", "starting_structure": "a calculated one from the Materials Project"}, "ground_state": {"method": "r²SCAN+U+rVV10", "program": "our DFT code", "energy_above_hull_meV_per_atom": 0, "magnetic_order": "antiferromagnetic"}, "notes_on_the_results": {"notes": ["The rest of the states lies in shells that aren't named, such as most elements' outer s, or in no orbital, as between the atoms. At the conduction-band bottom it is so large that the named shells are a poor description. Most metals' empty p shells aren't projected on, so their neighbours' counts and shares take in part of that weight.", "The remaining notes are on the crystal's structure and ground state.", "The crystal's relaxation began in space group C2 with 11 atoms in the primitive cell, and ended within 0.03 Å of the higher symmetry of space group C2/m."]}, "run_times": {"this_property": ["Our DFT code, r²SCAN+U+rVV10 single point with density of states (22 atoms, 100 k-points, 800-point k-mesh for the density of states, spin-polarised): 44 s on 16 vCPUs (Intel Xeon)."]}}